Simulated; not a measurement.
{"formula": "Gd2Mo3O12", "space_group": "P-42_1m", "property": "a calculation that gave no result", "of": {"calculation": "a core-hole calculation", "settings": {"element": "Gd", "functional": "hse06"}}, "method": {"name": "a core-hole calculation in HSE06, for the crystal as relaxed in r²SCAN", "program": "dft"}, "notes": ["The remaining notes are on the crystal's structure and ground state.", "A real form can lie above another if it is made at high pressure or temperature. DFT can also misrank two forms, as r²SCAN puts rutile above anatase, and hcp Co above bcc.", "In a wide-gap oxide of Ti, V, Nb, Ta, Mo or W, the gap in r²SCAN is typically 0 to 15% below the measured edge of absorption, by our tests.", "r²SCAN can choose the wrong magnetic order, or give one to a crystal that really has none."], "caution": "The crystal's structure or ground state is in some doubt; see the notes after the results.", "structure": {"cell": {"a": 7.437, "c": 10.67}, "sites": [["Gd", "4e", 0.1875, 0.6875, 0.2615], ["Mo", "2a", 0, 0, 0], ["Mo", "4e", 0.2076, 0.7076, 0.6445], ["O", "4e", 0.1952, 0.6952, 0.4807], ["O", "4e", 0.3726, 0.8726, 0.6899], ["O", "8f", 0.0019, 0.2255, 0.7038], ["O", "8f", 0.0404, 0.8113, 0.0958]], "relaxed_in": "r²SCAN", "starting_structure": "a calculated one from the Materials Project"}, "ground_state": {"method": "r²SCAN", "program": "dft", "energy_above_hull_meV_per_atom": 10, "magnetic_order": "antiferromagnetic", "kind_of_order_is_decided_in_this_method": false}, "notes_on_the_results": {"notes": ["It was stopped before it finished.", "The remaining notes are on the crystal's structure and ground state.", "The crystal lies 10 meV per atom above another structure of this formula, a measured one (COD 4002087) in space group C2/c.", "The magnetic order is undecided, since the lowest states are too close to rank with confidence."]}, "run_times": {"this_calculation": ["HSE06 single point (34 atoms, 8 k-points, spin-polarised): 1.9 min on 16 vCPUs (Intel Xeon).", "PBEsol+U DFPT permittivity and Born charges with their ground state (34 atoms, 3×3×3 k-mesh, 4×4×4 k-mesh for the field's response in a reduced basis, spin-polarised): 9.1 min on 16 vCPUs (AMD EPYC).", "pydefect, image-charge correction: 2 s on 4 vCPUs (Intel Xeon).", "HSE06 ΔSCF core-level binding energy from a ground state and a core-hole run, unfinished (68 atoms, 4 k-points, spin-polarised): 6.0 h on 32 vCPUs (AMD EPYC).", "Together these used 195 vCPU-hours."]}}